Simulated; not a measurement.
{"formula": "Rb4H3Cl", "space_group": "Cmmm", "property": "electric field gradients and quadrupole couplings", "method": {"name": "r²SCAN+rVV10", "program": "dft", "known_error": "In our tests on 74 crystals, 83 quadrupole couplings of various elements lay typically 10% from the measured ones, and within 25% four times in five, though small ones can be far off."}, "notes": ["The gradients are for atoms at rest. Vzz is the tensor's principal value of largest size. A coupling is the size of eQVzz/h, for the isotope's tabulated quadrupole moment Q (Stone, IAEA, INDC(NDS)-0833, 2021). A site's number counts its element's sites in the structure's order.", "Our tests had no ²H.", "The remaining notes are on the crystal's structure and ground state.", "The gap in r²SCAN+rVV10 is typically 20 to 30% too narrow, by our tests."], "caution": "Some of these results are doubtful; see the notes after them.", "values": {"sites": {"Rb1": {"Vzz_1e21_V_per_m2": 1.16, "asymmetry": 0.36, "isotope": "87Rb", "quadrupole_coupling_size_MHz": 3.74, "highest_NQR_line_MHz": 1.91}, "Rb2": {"Vzz_1e21_V_per_m2": -1.06, "asymmetry": 0.25, "isotope": "87Rb", "quadrupole_coupling_size_MHz": 3.42, "highest_NQR_line_MHz": 1.73}, "H1": {"Vzz_1e21_V_per_m2": 0.012, "asymmetry": 0.75, "isotope": "2H", "quadrupole_coupling_size_MHz": 0.0008, "highest_NQR_line_MHz": 0.0008}, "H2": {"Vzz_1e21_V_per_m2": -0.012, "asymmetry": 0.95, "isotope": "2H", "quadrupole_coupling_size_MHz": 0.0008, "highest_NQR_line_MHz": 0.0008}, "Cl": {"Vzz_1e21_V_per_m2": 0.36, "asymmetry": 0.93, "Vzz_axis": "along a", "isotope": "35Cl", "quadrupole_coupling_size_MHz": 0.705, "highest_NQR_line_MHz": 0.4}}}, "structure": {"cell": {"a": 8.709, "b": 12.31, "c": 4.34}, "sites": [["Rb", "4g", 0.2683, 0, 0], ["Rb", "4j", 0, 0.2586, 0.5], ["H", "2c", 0.5, 0, 0.5], ["H", "4e", 0.25, 0.25, 0], ["Cl", "2d", 0, 0, 0.5]], "relaxed_in": "r²SCAN+rVV10", "starting_structure": "a calculated one from the Alexandria database"}, "ground_state": {"method": "r²SCAN+rVV10", "program": "dft", "energy_above_hull_meV_per_atom": 15, "magnetic_order": "none"}, "notes_on_the_results": {"notes": ["By Löwdin's projections, Cl's p orbital along the axis of Vzz holds 1.94 electrons, and the two across it 1.94 each on average. These counts move charge from anions to cations, so they compare only between sites with like neighbours, and to about 0.03 electron. In our tests an imbalance of under 0.2 electron followed the gradient poorly.", "Where the asymmetry is near 1, Vzz's sign and axis say little."]}, "run_times": {"this_property": ["r²SCAN+rVV10 single point with electric field gradients (8 atoms, 180 k-points): 16 s on 4 vCPUs (Intel Xeon).", "r²SCAN+rVV10 single point (8 atoms, 180 k-points): 20 s on 4 vCPUs (Intel Xeon).", "Together these used 2.4 vCPU-minutes."]}}